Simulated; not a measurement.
{"film": "amorphous In–Ga–Zn oxide (In:Ga:Zn = 4:1:1)", "defect": "one added Cl", "series": "Added Cl atoms in amorphous In–Ga–Zn oxide (In:Ga:Zn = 4:1:1), from site to site", "method": "Plane-wave PAW DFT in our DFT code, at the one k-point (¼, ¼, ¼) and at the film's own fixed lattice. r²SCAN found the structures, with the middle of a smooth cutoff at 330 eV in the searches and then at 540 eV. HSE06, DD-PBE0 and HISS are single points at those structures, at 510 eV. DD-PBE0 has 1/ε∞ = 0.257 of exact exchange, by the film's calculated ε∞, and HISS is a double range-separated hybrid. An even number of electrons was relaxed without spin, and then tested for a lower magnetic state in r²SCAN, but not in the hybrids. \"HSE06, relaxed\" is no single point, but has each structure converged again in HSE06. At each charge DFT relaxed starting structures about the site. Where a first round of those gave a form of the wanted sort, with an even number of electrons, a learned potential proposed more. The lowest form of that sort was taken, which needn't be the lowest in the cell. Where hops were searched, it then settled, step by step, into any lower minimum that it reaches with its charge kept, either over less than 0.2 eV or, if that minimum is no hop away, by a way no higher than its lowest hop. The film wasn't annealed about it. Only the ion Cl⁻ was searched, between the film's atoms or in the place of an O that it pushes out. The first starts lay within about 3.5 Å of the chosen O, and were followed wherever they relaxed to. A formation energy has the Fermi level at the same method's conduction edge, counts Cl from ½Cl₂ at rest, and has Kumagai and Oba's correction for a charge's images. The edges are from a 2×2×2 mesh through Γ. Electrons that spread over more than a quarter of the atoms are the band's, and give no value. Atoms' charges and spins, lengths and harmonic wavenumbers are r²SCAN's, the last with all but the defect's own atoms held. A free energy adds the ideal gases, those atoms' modes and an O₂'s spin states, less the chosen O's three modes for each O of the film that those atoms include or replace, and no other change in the film's vibrations or edges. To see whether the glass itself had relaxed, each of r²SCAN's forms was undone and relaxed, which can miss a gain. A form one hop away wasn't, and may include one. It's the end of a hop that was recorded, and others may end lower. In, Ga and Zn count as bonded to O, F or N within 2.65, 2.35 and 2.5 Å, and to Cl within 0.35 more. Two anions are bonded within 2.1 Å, or 2.3 with Cl. A metal's count of O leaves out an added O₂. Its bond to O is broken or made if it passes that length by 0.15 Å on both sides. Coordinates are in Å from the middle of the defect's anions, or from the O that has most of a lone hole, as are a form's distances to the chosen site and to other forms. The film's change leaves out any atom that is added or taken out, with its bonds.", "film's_making": "The film is modelled by 7 cubic, periodic and stoichiometric cells of 174 atoms, with no surface and no hydrogen of their own. A learned potential cooled each from a melt, at 10 K/ps from 1,900 to 700 K, at no pressure. 1 more of this film's cells was dropped for beginning to crystallise. r²SCAN relaxed the cells to zero pressure, though a cube keeps a shear stress of about 1 GPa, and aged them: it put a vacancy (neutral, and +2) or a proton at each O, or a hydride beside each metal atom, relaxed, undid that and relaxed again, and kept any form that was over 0.04 eV lower with no O–O or metal–metal bond. A wider search can still find lower ones. A sputtered or ALD film isn't made so, and its structure may differ.", "known_errors": "At 30 sites of ten such defects in three compositions, r²SCAN's search was repeated with up to twice the starts and other random shakes. Of their 55 forms, 51 kept their energy within 0.05 eV. The other four differed by 0.3 to 0.5 eV (20 to 35% of r²SCAN's mean gap), two each way, so a search can miss a lower form. In cells four times as large, relaxed again in r²SCAN at the lower cutoff and with no new search, 55 formation energies moved by 0.13 eV, and 39 levels by 0.12 (root mean squares; both about 9% of that gap). Those of charged added O, of two holes and of two trapped electrons moved by up to 0.5. At the same structures, 16 r²SCAN levels differed in VASP by 0.04 eV, and 47 formation energies by 0.08 (root mean squares; 3 and 6% of that gap).", "lab_check": "No energy or level of this defect in an amorphous film was compared with a measurement, so those and their trends with composition are unchecked. In crystals, the enthalpies of making ZnCl₂, GaCl₃ and InCl₃ from their metals' oxides and Cl₂, with O₂ given off, were compared with measured ones, at 298 K and with r²SCAN's harmonic modes. HSE06's were 0.06 eV off for each Cl (a root mean square; 25% of these small enthalpies), within our bar of 0.2 eV, r²SCAN's 28%, DD-PBE0's 24% and HISS's 9%. HSE06's changes between metals were off by 12% of the measured changes, within our bar of 50%. None has dispersion, which would lower these open crystals, so errors may cancel there. HSE06's gap of amorphous InGaZnO₄ is 21% under measured ones, and DD-PBE0's and HISS's are 8 to 9% over.", "cell": {"atoms": "In48 Ga12 Zn12 O102", "side_Å": 13.18, "film's_density_g/cm³": 6.37}, "site": "cell 3, site 166, an O that was chosen at random, apart from its cell's others", "cell's_gap_eV": {"r²SCAN": 1.34, "HSE06": 2.36, "DD-PBE0": 3.12, "HISS": 3.26, "HSE06, relaxed": 2.43}, "calculated_static_permittivity_in_the_correction": 14.0, "charges": [{"charge": "−1", "starting_structures": "45", "it_is": "a chloride ion", "its_anions": [{"atom": "Cl", "its_metals_(and_how_many_O_each_has)": "Zn at 2.53 Å (3 O), In at 2.68 Å (5 O), In at 2.71 Å (5 O), In at 2.93 Å (5 O)", "Bader_charge_e": -0.7}], "from_the_chosen_site_Å": 4.31, "film's_change": {"furthest_move": "O by 2.65 Å", "move_over_0.5_Å": "7 O and 2 In", "bonds_broken": "4 In–O, 1 Ga–O and 2 Zn–O", "bonds_made": "1 In–O and 1 Ga–O"}, "atoms_within_3.5_Å_xyz": "Cl 0.00 0.00 0.00; Zn -0.62 0.99 -2.25; In 0.75 2.33 1.10; In -0.98 -2.07 -1.46; Zn -2.47 1.03 1.14; In 2.27 -0.38 -1.82; O 0.89 1.04 2.73; O 1.22 1.45 -2.46; O 0.67 -1.58 -2.63; O -2.03 -0.42 2.38; O -1.93 -0.47 -2.48; Ga -0.33 -0.28 3.17; O -1.30 2.49 1.56; O 2.51 2.28 0.06; O 2.81 -1.85 -0.42; O 0.10 -3.42 -0.22", "its_own_atoms'_wavenumbers_cm⁻¹": [245, 177, 128], "formation_energy_eV": {"r²SCAN": -0.82, "HSE06": -0.83, "DD-PBE0": -1.2, "HISS": -1.64, "HSE06, relaxed": -0.89}, "of_which_the_images'_correction_in_r²SCAN_eV": 0.11, "to_add_for_a_free_energy_eV": {"against": "1 bar of Cl₂"}}], "note_on_the_runs": "A run of rough relaxations has up to four, with the time of all and the steps of the longest.", "run_times": ["rough r²SCAN relaxations of a search, in our DFT code, 14 runs (174 to 175 atoms): 107 to 2,944 s each on 4 vCPUs (AMD EPYC, Intel Xeon).", "relaxations with a learned potential, and not DFT (175 atoms): 7 s on one shared H100.", "r²SCAN relaxation and single point, in our DFT code, 2 runs (174 to 175 atoms): 209 to 216 s each on 8 vCPUs (AMD EPYC).", "single points in HSE06, DD-PBE0, HISS, with the search for lower states, in our DFT code (175 atoms): 71 s on one H100.", "HSE06 relaxation and single point, in our DFT code (175 atoms): 25 s on one H100.", "r²SCAN force constants by finite differences, in our DFT code, 2 runs (174 to 175 atoms): 342 to 393 s each on 8 vCPUs (AMD EPYC, Intel Xeon).", "the molecule Cl₂ in each method, with its modes, in our DFT code (2 atoms): 248 s on 8 vCPUs (Intel Xeon).", "rough r²SCAN relaxations of a search, in our DFT code (174 atoms): 46 s on 8 vCPUs (AMD EPYC).", "single points in HSE06, DD-PBE0, HISS, with the search for lower states, in our DFT code (174 atoms): 44 s on one H200.", "HSE06 relaxation and single point, in our DFT code (174 atoms): 23 s on one H200.", "single points in r²SCAN, HSE06, DD-PBE0, HISS, with the search for lower states, in our DFT code (174 atoms): 149 s on one H200.", "single points in HSE06, with the search for lower states, in our DFT code (174 atoms): 43 s on one H200."]}